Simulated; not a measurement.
{"formula": "CaLa2Al", "space_group": "P4/mmm", "property": "magnetic ground state among collinear orders", "method": {"name": "r²SCAN", "program": "dft", "known_error": "On metals with no moment on V to Ni or in an f shell in our tests, it told rightly whether a magnet has a net moment or is an antiferromagnet in 4 of 7, gave moments to 7 of 18 that have no magnetic order, and made weak magnets' moments several times too large. Its competing phases and elements may have used any of our builds. Put on one zero, their energies agreed within 0.13 meV per atom in nine of ten, but about one magnetic run in fifty ended in another state."}, "notes": ["The moments are spins alone, and a site's is that within a sphere whose radius is about 0.4 of its atom's shortest bond."], "caution": "Some of these results are doubtful; see the notes after them.", "values": {"magnetic_order": "antiferromagnetic", "kind_of_order_is_decided_in_this_method": false, "net_moment_μB_per_formula_unit": 0.0, "site_moments_μB": {"La": [0.15, -0.15]}, "list_of_orders": [{"order": "parallel spins", "energy_meV_per_magnetic_atom": 0}, {"order": "the ground state's order (spins opposed in half of the La–La pairs at 3.69 Å and none at 6.38 Å)", "energy_meV_per_magnetic_atom": 1.8}, {"order": "spins opposed in half of the La–La pairs at 3.69 Å and all at 6.38 Å", "energy_meV_per_magnetic_atom": 17.4}, {"order": "no moments", "energy_meV_per_magnetic_atom": 24}]}, "structure": {"cell": {"a": 3.707, "c": 10.219}, "sites": [["Ca", "1a", 0, 0, 0], ["La", "2h", 0.5, 0.5, 0.3112], ["Al", "1b", 0, 0, 0.5]], "relaxed_in": "r²SCAN", "starting_structure": "a calculated one from the Alexandria database"}, "ground_state": {"method": "r²SCAN", "program": "dft", "energy_above_hull_meV_per_atom": 93}, "notes_on_the_results": {"notes": ["By their coarse meshes of k-points, the list's energies can be several meV off.", "The magnetic order is undecided, since the lowest states are too close to rank with confidence. One of them has a net moment of 1.3 μB per formula unit, and the values are for another. Spins are opposed in half of the La–La pairs at 3.71 Å and in none at 3.86 Å. The spins form alternating (100) layers, 3.7 Å apart. DFT often gives a metal weak moments that the real one lacks, so this one's may not be real.", "This is the lowest state found from 14 collinear starts. The list's distances and energies, per La, are from rougher runs with fewer k-points, on the structure relaxed from parallel spins. With the two compared states relaxed and with the full k-points, this state lies 0.5 meV per La below parallel spins.", "In its magnetic order, a distortion strains the crystal by up to 0.3%, which is averaged out in the structure that is given."]}}